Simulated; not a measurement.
{"formula": "Gd3PdAl3Ge2", "space_group": "P-62m", "property": "magnetic ground state among collinear orders", "method": {"name": "r²SCAN", "program": "dft", "known_error": "On compounds whose moments are Gd's in our tests, it told rightly whether a magnet has a net moment or is an antiferromagnet in 74 of 88, and gave a net moment to 14 of the 68 antiferromagnets. Its competing phases and elements may have used any of our builds. Put on one zero, their energies agreed within 0.13 meV per atom in nine of ten, but about one magnetic run in fifty ended in another state."}, "notes": ["The moments are spins alone, and a site's is that within a sphere whose radius is about 0.4 of its atom's shortest bond.", "r²SCAN can choose the wrong magnetic order in a metal."], "caution": "Some of these results are doubtful; see the notes after them.", "values": {"magnetic_order": "antiferromagnetic", "kind_of_order_is_decided_in_this_method": false, "net_moment_μB_per_formula_unit": 0.0, "site_moments_μB": {"Gd": [7.11, -7.11], "Pd": [0.05, -0.05], "Ge": [0.05, -0.05, 0.02, -0.02]}, "list_of_orders": [{"order": "the ground state's order (spins opposed in 1/3 of the Gd–Gd pairs at 3.67 Å, none at 4.26 Å and 2/3 at 5.06 Å)", "energy_meV_per_magnetic_atom": -1.6}, {"order": "parallel spins", "energy_meV_per_magnetic_atom": 0}, {"order": "spins opposed in 2/3 of the Gd–Gd pairs at 3.67 Å, all at 4.26 Å and none at 5.06 Å", "energy_meV_per_magnetic_atom": 1.7}, {"order": "spins opposed in 1/3 of the Gd–Gd pairs at 3.67 Å, all at 4.26 Å and 2/3 at 5.06 Å", "energy_meV_per_magnetic_atom": 3.7}]}, "structure": {"cell": {"a": 7.014, "c": 4.282}, "sites": [["Gd", "3f", 0.4147, 0, 0], ["Pd", "1a", 0, 0, 0], ["Al", "3g", 0.7694, 0, 0.5], ["Ge", "2d", "1/3", "2/3", 0.5]], "relaxed_in": "r²SCAN", "starting_structure": "a calculated one from the Open Quantum Materials Database"}, "ground_state": {"method": "r²SCAN", "program": "dft", "energy_above_hull_meV_per_atom": 0}, "notes_on_the_results": {"notes": ["By their coarse meshes of k-points, the list's energies can be several meV off.", "The magnetic order is undecided, since the lowest states are too close to rank with confidence. One of them has a net moment of 22.4 μB per formula unit, and the values are for another. Spins are opposed in 1/3 of the Gd–Gd pairs at 3.66 Å and in none at 4.28 Å. The spins form (100) layers 1.0 to 2.5 Å apart, three up and three down.", "This is the lowest state found from nine collinear starts. The list's distances and energies, per Gd, are from rougher runs with fewer k-points, on the structure relaxed from parallel spins. With the two compared states relaxed and with the full k-points, this state lies 2.5 meV per Gd below parallel spins. The list leaves out further states, from +5.0 up.", "In its magnetic order, a distortion strains the crystal by up to 0.2% and shifts atoms by up to 0.01 Å, which is averaged out in the structure that is given."]}}